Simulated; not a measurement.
{"step": "AlHBr* → AlBr* + H*", "face": "W(110)", "about": "Part of a network of reactions for the thermal atomic layer deposition of W on itself. The slab was cut from the crystal at rev-vdW-DF2's lattice (a = 3.172 Å), and is 6.7 Å thick, with its lowest 50% of atoms held. In rev-vdW-DF2's tests of this slab with Cl, CO and an adatom, a finer k-mesh than the energies' moved an energy of adsorption by up to 0.04 eV (2.1%), a wider cell (where the site was the same) by 0.010 eV (0.5%), and more held layers by 0.02 eV (0.8%), where the percentages are of those energies' mean size.", "method": "Plane-wave PAW DFT in our DFT code. rev-vdW-DF2 made the structures and vibrations, from starts that learned potentials proposed, and r²SCAN+rVV10, optB88-vdW and RPBE are single points on those structures. optB88-vdW is close kin to rev-vdW-DF2, so their agreement shows little, and RPBE has no dispersion, so it binds large fragments too weakly. A star marks what is adsorbed. Each fragment is alone in its cell on a clean face, where a film that grows is crowded and rough. Energies are electronic, with no zero-point energy unless they say so. The slab is W64, with its lowest 32 atoms held, in a cell of 1.14 nm² by 25 Å, with a dipole correction. Its k-mesh is 3×3 for structures and 3×3 for energies, which are extrapolated from a Gaussian smearing of 0.2 eV. Each energy had a search for lower electronic states. rev-vdW-DF2's also tested for a magnet, and the other methods have spin only where it found one. Wavenumbers are with the slab held still, so by the reduced mass the stretch of a bond to one of its atoms is too low, by up to about half where that atom is much the lighter. Reactants and products are each at their lowest found, and apart, from runs that aren't among those timed here. Atoms count as bonded within 1.22 times the sum of their covalent radii plus 0.1 Å, and hollows of different stacking aren't told apart.", "search": "The learned potential PET-MAD began 18 scans and 40 guesses with the bonds half made, and refined the lowest, which it also tried at 24 other places. Another learned potential climbed from 32 copies of the lowest tops. DFT tried 2 of the lowest paths, and a lower one may exist. Moves between sites and conformers are taken to be faster than the step. One calculator jumped between all these structures, which is the likely cause of any warning on its trajectory's energy.", "known_errors": ["Against 15 barriers of small molecules on Ru, Rh, Ir and NiAl, derived from measurements (three are those of functionals that match molecular beams, one of them RPBE), the mean absolute error was 0.41 eV (46% of the mean size) in rev-vdW-DF2, 0.50 (55%) in r²SCAN+rVV10, 0.35 (39%) in optB88-vdW and 0.16 (18%) in RPBE. On average rev-vdW-DF2 put the 7 from the gas 0.56 eV (77%) too low, the 5 splittings on the surface 0.29 eV (31%) too low and the 3 recombinations 0.28 eV (22%) too high. In rev-vdW-DF2, 29 differences between them of over 0.2 eV (0.87 on average) were 58% off, and 86% had the right sign. So rev-vdW-DF2 missed our pass mark (0.2 eV and 25%, with differences under 50% off and 85% right in sign). RPBE met it. Trends between faces are barely tested. No measured case had a halogen, a precursor or a large ligand, or was on Mo or a silicide.", "In all 26 whole reactions that were checked against tabulated enthalpies (of metal halides, carbonyls and RuO₄), all four methods put the way from the gaseous precursor to the film too far uphill, by a mean 1.6 to 1.9 eV a molecule (47% to 57% of the mean size). Their spread doesn't show this error, and how it's shared among the steps is unknown.", "A random 162 steps were searched again on PET-MAD alone, about three times as hard and from another seed. In rev-vdW-DF2 its top was over 0.1 eV lower (about 14% of a typical barrier) in 24, and that much higher in 11. Only 10 of the lower ones were converged saddles that lead to the products, and those were at most 0.5 eV lower.", "As a test of the program alone, VASP made r²SCAN+rVV10 single points on the same structures for 1099 steps of smaller fragments without spin. Its barriers differed from our DFT code's by a mean 0.004 eV (0.6% of their mean size), and by at most 0.03."], "outcome": "The top is a saddle that was converged on DFT's forces, with a negative curvature along its mode. DFT relaxations from its two sides gave the structures before and after it. Those could stop at 0.05 eV/Å, so either may be a shelf and no true minimum.", "top_above_the_reactants_eV": {"rev-vdW-DF2": 0.25, "r²SCAN+rVV10": 0.33, "optB88-vdW": 0.34, "RPBE": 0.68, "range": "0.43 eV, 108% of their mean size (0.09 eV without RPBE)"}, "reaction_energy_eV": {"rev-vdW-DF2": -0.17, "r²SCAN+rVV10": -0.22, "optB88-vdW": -0.14, "RPBE": -0.17, "range": "0.08 eV, 46% of their mean size (0.08 eV without RPBE)", "signs": "agree"}, "rates": {"about": "By transition-state theory, at kT/h over the highest in free energy of the top and the two sides, with no tunnelling, diffusion or count of equivalent paths. Where two fragments meet, a constant is per site, and is to be multiplied by both coverages. The adsorbate's atoms vibrate harmonically on a rigid slab, with imaginary modes and those under 50 cm⁻¹ raised to that, which understates the entropy of what is loosely bound.", "°C": [200, 300, 400], "forward": {"rev-vdW-DF2_zero_point_change_to_the_top_eV": -0.06, "rev-vdW-DF2_prefactor_over_the_top_at_300_°C_per_s": "6.9e+12", "log10_rate_constant_per_s": {"rev-vdW-DF2": [10.8, 11.2, 11.5], "r²SCAN+rVV10": [9.9, 10.5, 10.9], "optB88-vdW": [9.8, 10.4, 10.8], "RPBE": [6.2, 7.4, 8.3], "range": [4.6, 3.8, 3.2], "range_without_RPBE": [1.0, 0.8, 0.7]}}, "backward": {"rev-vdW-DF2_zero_point_change_to_the_top_eV": -0.05, "rev-vdW-DF2_prefactor_over_the_top_at_300_°C_per_s": "1.1e+13", "log10_rate_constant_per_s": {"rev-vdW-DF2": [9.1, 9.8, 10.4], "r²SCAN+rVV10": [7.7, 8.7, 9.4], "optB88-vdW": [8.4, 9.3, 9.9], "RPBE": [4.5, 6.0, 7.1], "range": [4.6, 3.8, 3.3], "range_without_RPBE": [1.4, 1.1, 1.0]}}}, "in_rev-vdW-DF2": {"apart": {"AlHBr*": "Al to 4 W; H to 1 W", "AlBr*": "Al to 4 W", "H*": "H to 3 W"}, "along_the_path": {"before": {"eV_against_the_top_on_the_structures_mesh": -0.05, "parting_Al1–H3_Å": 1.8, "bonded": "Al to 3 W; Br to 2 W; H to 1 W"}, "top": {"eV_against_the_top_on_the_structures_mesh": 0.0, "parting_Al1–H3_Å": 2.0, "bonded": "Al to 3 W; Br to 3 W; H to 1 W"}, "after": {"eV_against_the_top_on_the_structures_mesh": -0.13, "parting_Al1–H3_Å": 2.84, "bonded": "Al to 3 W; Br to 2 W; H to 3 W"}}, "at_the_top": {"bonds_to_the_slab_Å": {"Al1–W(s)": [2.63, 2.68, 2.92], "Br2–W(s)": [2.74, 2.79, 2.98], "H3–W(s)": [1.84]}, "own_bonds_Å": {"Al1–Br2": 2.74, "Al1–H3": 2.0}, "bader_charge_e": -0.29, "bader_charges_e": {"Al1": 0.82, "Br2": -0.58, "H3": -0.53}, "work_function_eV": {"clean": 5.02, "with_it": 4.61}, "d_band_centre_of_the_bonded_atoms_when_clean_eV": 0.0, "largest_move_of_a_slab_atom_Å": 0.07, "wavenumbers_cm-1": "314i 38 70 96 154 179 254 564 1528", "structure_Å": "Al1 0.00 0.00 2.16; Br2 -2.73 -0.17 2.29; H3 -0.73 1.76 1.54; W(s) 1.16 -1.17 0.05; W(s) 0.26 1.50 0.01; W(s) -1.58 -1.21 0.02; W(s) -4.37 -1.16 0.00; W(s) -2.54 1.47 0.04"}}, "run_times": ["a search for a fragment's poses with the learned potential PET-MAD (67 atoms): 110 s on 16 vCPUs (AMD EPYC).", "a search for a step's saddles with the learned potential PET-MAD (67 atoms): 576 s on 16 vCPUs (Intel Xeon).", "rev-vdW-DF2 search for a saddle and its ends in our DFT code, with the learned potential PET-MAD choosing the steps (67 atoms): 3,461 s on 16 vCPUs (Intel Xeon).", "rev-vdW-DF2 relaxation of a slab in our DFT code (64 atoms): 78 s on 16 vCPUs (Intel Xeon).", "rev-vdW-DF2 single point on a slab in our DFT code, with a search for lower electronic states, 3 runs (64 to 67 atoms): 122 to 538 s each on 16 vCPUs (AMD EPYC, Intel Xeon).", "r²SCAN+rVV10 single point on a slab in our DFT code, with a search for lower electronic states, 2 runs (64 to 67 atoms): 151 to 707 s each on 16 vCPUs (AMD EPYC, Intel Xeon).", "optB88-vdW single point on a slab in our DFT code, with a search for lower electronic states, 2 runs (64 to 67 atoms): 45 to 124 s each on 16 vCPUs (AMD EPYC).", "RPBE single point on a slab in our DFT code, with a search for lower electronic states, 2 runs (64 to 67 atoms): 29 to 54 s each on 16 vCPUs (AMD EPYC).", "searches for saddles and their ends with a learned potential, and not DFT (67 atoms): 15 s on one shared H100.", "rev-vdW-DF2 force constants of an adsorbate by finite differences in our DFT code (67 atoms): 448 s on 16 vCPUs (AMD EPYC)."]}